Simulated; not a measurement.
{"formula": "C6H14O9", "space_group": "C2/c", "property": "effective masses", "method": {"name": "r²SCAN+rVV10 without spin–orbit coupling or phonons, as the bare bands' conductivity masses, averaged over each edge's carriers at 300 K", "program": "The DFT code and BoltzTraP2 26.3.1"}, "notes": ["A carrier's mass is the harmonic mean over directions.", "The distance to the next band is the least at one k-point, among the states within 0.1 eV of the edge.", "A density-of-states mass gives the effective density of states at 300 K, and can lie under the conductivity mass where a band isn't parabolic.", "Coordinates of k are in the reciprocal axes of the conventional cell.", "The remaining notes are on the crystal's structure and ground state.", "In a crystal of molecules, the gap in r²SCAN+rVV10 was typically 35 to 45% narrower than by G₀W₀ in our tests."], "structure": {"cell": {"a": 7.261, "b": 9.096, "c": 13.699, "beta": 92.72}, "sites": [["C", "8f", 0.057, 0.042, 0.401], ["C", "8f", 0.1437, 0.0137, 0.0777], ["C", "8f", 0.1838, 0.0455, 0.9715], ["H", "8f", 0.0279, 0.4967, 0.8321], ["H", "8f", 0.0669, 0.2643, 0.6692], ["H", "8f", 0.0814, 0.0114, 0.3257], ["H", "8f", 0.083, 0.1595, 0.4099], ["H", "8f", 0.1111, 0.3101, 0.2578], ["H", "8f", 0.1645, 0.1634, 0.9601], ["H", "8f", 0.1723, 0.4804, 0.04], ["O", "4e", 0, 0.3705, 0.25], ["O", "8f", 0.0607, 0.4075, 0.8717], ["O", "8f", 0.1543, 0.1839, 0.6872], ["O", "8f", 0.1995, 0.1341, 0.5904], ["O", "8f", 0.244, 0.106, 0.1453]], "relaxed_in": "r²SCAN+rVV10", "starting_structure": "a measured one from the Crystallography Open Database"}, "values": {"electron_mass_mₑ": 6.0, "electron_masses_by_direction_mₑ": {"at 30° from [101]": 3.9, "at 4° from [10−1]": 7.4, "along b": 9.3}, "electron_density_of_states_mass_mₑ": 9.3, "effective_density_of_conduction_states_at_300_K_per_cm3": 7.1e+20, "conduction_bottom_at": "near k = (0.23, 0, 0.12)", "distance_to_the_next_conduction_band_eV": 0.0, "hole_mass_mₑ": 6.2, "hole_masses_by_direction_mₑ": {"at 15° from c": 4.1, "at 15° from the normal to the bc plane": 6.3, "along b": 13}, "hole_density_of_states_mass_mₑ": 5.5, "effective_density_of_valence_states_at_300_K_per_cm3": 3.3e+20, "valence_top_at": "zone-boundary point k = (0, 1, 0)", "distance_to_the_next_valence_band_eV": 0.0}, "ground_state": {"method": "r²SCAN+rVV10", "program": "dft", "energy_above_hull_meV_per_atom": 511, "magnetic_order": "none"}, "notes_on_the_results": {"notes": ["The remaining notes are on the crystal's structure and ground state.", "Its volume ends 5% smaller than in the measured structure from which it began. The calculation leaves out thermal and zero-point expansion."], "on_the_method": {"known_error": "We have no test on crystals of molecules or on bands as narrow as its electrons' and holes', whose masses depend strongly on the functional, and whose real carriers often hop as small polarons."}}, "run_times": {"this_property": ["r²SCAN+rVV10 single point with band energies, 6 runs (58 atoms, 24 k-points): from 7 s (bands at 1 k-point) to 64 s (bands at 320 k-points) on 16 vCPUs (AMD EPYC), summing to 3.4 min.", "BoltzTraP2, band interpolation and Boltzmann transport (58 atoms, 14 bands, 558 irreducible k-points): 7 s on 4 vCPUs (AMD EPYC).", "Together these used 55 vCPU-minutes."]}}